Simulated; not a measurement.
{"formula": "CuPtAsSe2", "space_group": "Cmc2_1", "property": "band gap", "method": {"name": "HSE06, without phonons or spin–orbit coupling, but for the values that name the coupling", "program": "dft", "known_error": "In our tests HSE06 closed several narrow gaps, of up to 0.3 eV, and an optical one of 0.75 eV. A zero can also be false where the real crystal has a lower symmetry."}, "notes": ["The calculation keeps the crystal's symmetry, so it could miss a gap that needs orbitals or charges to order, or atoms to pair.", "The remaining notes are on the crystal's structure and ground state.", "r²SCAN puts Cu's and Ag's filled d levels too high, so such a compound's gap is typically 0.6 to 1.1 eV too narrow, and can close."], "values": {"band_gap_eV": 0.0, "band_gap_with_spin_orbit_eV": 0.0}, "structure": {"cell": {"a": 3.889, "b": 16.488, "c": 6.072}, "sites": [["Cu", "4a", 0, 0.0508, 0], ["Pt", "4a", 0, 0.3192, 0.0122], ["As", "4a", 0, 0.2648, 0.3952], ["Se", "4a", 0, 0.0849, 0.623], ["Se", "4a", 0, 0.3831, 0.6349]], "relaxed_in": "r²SCAN", "starting_structure": "a calculated one, made by putting other elements into a structure from the Materials Project or the Crystallography Open Database and relaxing it with the learned potential PET-OMat"}, "ground_state": {"method": "r²SCAN", "program": "dft", "energy_above_hull_meV_per_atom": 0, "band_gap_eV": 0.0, "band_gap_with_spin_orbit_eV": 0.0, "magnetic_order": "none"}, "notes_on_the_results": {"notes": ["The bands touch, cross or nearly do, so any gap is under 0.05 eV.", "The band edges aren't followed once the gap has closed, so how far the bands overlap or have crossed is unknown.", "When HSE06 is made self-consistent with spin–orbit coupling, any gap is still under 0.05 eV."]}, "run_times": {"this_property": ["HSE06 single point with band energies (10 atoms, 135 k-points, bands at 9 k-points): 89 s on 16 vCPUs (AMD EPYC).", "HSE06 single point (10 atoms, 135 k-points): 3.4 min on 16 vCPUs (Intel Xeon).", "HSE06+SOC single point with band energies (10 atoms, 135 k-points, bands at 3 k-points): 9.5 min on 32 vCPUs (AMD EPYC).", "Together these used 6.4 vCPU-hours."]}}